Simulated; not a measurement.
{"formula": "Hf6InAl", "space_group": "P4/mmm", "property": "plasma frequency and Fermi velocity", "method": {"name": "r²SCAN", "program": "The DFT code and BoltzTraP2 26.3.1", "known_error": "In our tests on 28 metals, its plasma frequencies missed the measured ones by 13% in the median and were mostly too high, most of all in the magnets Fe and FeSn, at 1.7 and 2.6 times the measured."}, "notes": ["BoltzTraP2 interpolated the bands from 2023 irreducible k-points. The sums over the Fermi surface are at 300 K, without spin–orbit coupling. The plasma frequency is Drude's, unscreened. All electrons are taken to have one mean free path λ, which isn't calculated. Correlations that make electrons heavier are left out."], "values": {"plasma_frequency_eV": 3.26, "rms_fermi_velocity_1e5_m_per_s": 3.4, "resistivity_times_mean_free_path_1e-16_ohm_m2": 16.4, "lowest_plasma_frequency_eV": 3.15, "highest_plasma_frequency_eV": 3.32, "resistivity_times_mean_free_path_along_best_axis_1e-16_ohm_m2": 15.8, "resistivity_times_mean_free_path_along_worst_axis_1e-16_ohm_m2": 17.9}, "structure": {"cell": {"a": 4.367, "c": 8.737}, "sites": [["Hf", "1a", 0, 0, 0], ["Hf", "1b", 0, 0, 0.5], ["Hf", "4i", 0, 0.5, 0.2567], ["In", "1c", 0.5, 0.5, 0], ["Al", "1d", 0.5, 0.5, 0.5]], "relaxed_in": "r²SCAN", "starting_structure": "a calculated one from the Alexandria database"}, "ground_state": {"method": "r²SCAN", "program": "dft", "energy_above_hull_meV_per_atom": 9, "magnetic_order": "none"}, "notes_on_the_results": {"notes": ["The plasma frequency is 3.32 eV in the ab plane and 3.15 along c, with a root mean square of 3.26. On their own k-mesh, these sums have 0.73 states per eV and atom at the Fermi level.", "The resistivity times λ is 15.8 × 10⁻¹⁶ Ω m² in the ab plane and 17.9 along c, with a harmonic mean of 16.4."]}, "run_times": {"this_property": ["r²SCAN single point with band energies, 2 runs (8 atoms, 294 k-points): 16 s (bands at 56 k-points) and 24 s (bands at 126 k-points) on 4 vCPUs (AMD EPYC).", "r²SCAN single point with band energies, 7 runs (8 atoms, 294 k-points): from 10 s (bands at 312 k-points) to 41 s (bands at 2,023 k-points) on 16 vCPUs (AMD EPYC), summing to 2.3 min.", "BoltzTraP2, band interpolation and Boltzmann transport, 5 runs (8 atoms): from 2 s (7 bands, 56 irreducible k-points) to 26 s (8 bands, 2,023 irreducible k-points) on 4 vCPUs (Intel Xeon), summing to 40 s.", "Together these used 42 vCPU-minutes."]}}